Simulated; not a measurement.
{"material": "amorphous Si₆₉Al₂₀Zn₁₁ oxide", "family": "silicate glasses and oxynitrides", "design": {"base": "Si", "second": "Zn", "second_percent": 11, "third": "Al", "third_percent": 20, "fourth": null, "fourth_percent": 0, "nitrogen": 0}, "nominal_atomic_percent": {"Al": 7.17, "O": 64.16, "Si": 24.73, "Zn": 3.94}, "method": "One cell of this glass, which learned potentials quenched from the melt and DFT then relaxed. One cell's values scatter about the glass's. Springs kept the hot anions from pairing. So fast a quench leaves more disorder than a real glass has, and the composition may really crystallise or unmix. VASP then calculated the cells in r²SCAN+rVV10 at one k-point, without spin. A cell counts as relaxed if no force is over 0.15 eV/Å. A learned potential proposes how the ions follow a strain or a field, and directions in which it slides are pinned. That can leave one cell's modulus a fifth too high. The moduli are Voigt's averages, an upper bound. Neighbours are counted within 1.32 times the cation's usual distance to its three nearest anions, and their means are over the cations. The mean bond length averages each kind of bond's median. The formation energy is from the elements' crystals and molecules, whose runs had their own cutoff and k-meshes, with no correction. The electrons' responses are plain r²SCAN's. The spectrum is of independent electrons on a finer mesh, with the empty bands raised by HSE06's shift. Tauc's line is fitted where α is 30,000 to 200,000 per cm, and no gap is given where it ends well below the cells' lowest transitions. The index is at 633 nm, from ε∞ in a finite field, with that spectrum's dispersion.", "check_against_measurements": {"summary": "Against measurements on dense films and bulk glasses of oxides and oxynitrides, this method's mean error, and its root-mean-square error in a change, were: density 1% low and 5% (45 cases); Young's modulus 18% low and 21% (29 cases); index 1% high and 3% (34 cases); dielectric constant κ 3% low and 37% (76 cases); Tauc gap 13% low and 23% (31 cases, and 1 with no value). Over amorphous materials of all sorts, they were 1% high and 2% for 50 bond lengths, and 1% high and 13% for 53 coordination numbers. No formation energy or thermal conductivity was compared.", "properties": {"density": {"bar": "met", "least_change_taken_as_resolved": "12%"}, "Young's modulus": {"bar": "missed, with an error in a change of 21% (23% among films), against a bar of 11% and 64% for predicting no change", "least_change_taken_as_resolved": "26%"}, "refractive index": {"bar": "missed, with an error in a change of 4.1% among films, against a bar of 3.5% and 19% for predicting no change", "least_change_taken_as_resolved": "7%"}, "dielectric constant κ": {"bar": "missed, with an error in a change of 37% (45% among films), against a bar of 15% and 90% for predicting no change", "least_change_taken_as_resolved": "45%"}, "Tauc gap": {"bar": "missed, with an error in a change of 23%, against a bar of 9% and 39% for predicting no change", "least_change_taken_as_resolved": "26%"}, "mean bond length": {"bar": "missed, with an error in a change of 2.7% among films, against a bar of 2% and 22% for predicting no change", "least_change_taken_as_resolved": "4%"}, "mean coordination number": {"bar": "missed, with an error in a change of 13% (15% among films), against a bar of 10% and 69% for predicting no change", "least_change_taken_as_resolved": "17%"}}}, "atoms_in_the_cell": {"Al": 6, "O": 63, "Si": 25, "Zn": 4}, "density_g_per_cm3": 2.589, "youngs_modulus_gpa": 89.121, "mean_coordination": 4.2, "mean_bond_length_angstrom": 1.707, "formation_energy_ev_per_atom": -2.861, "static_dielectric_constant": 5.221, "refractive_index": 1.523, "tauc_gap_ev": 5.998, "bulk_modulus_gpa": 60.02, "shear_modulus_gpa": 35.577, "electronic_dielectric_constant": 2.293, "hse06_gap_between_levels_at_gamma_ev": 5.428, "failures": [], "structure_from_the_learned_potential": {"cubic_cell_side_angstrom": 11.17, "positions_angstrom": {"Al": [[6.125, 3.633, 1.123], [8.11, 4.568, 3.066], [0.949, 10.687, 11.016], [2.45, 7.978, 6.304], [1.907, 8.308, 0.768], [10.411, 10.843, 8.719]], "O": [[2.846, 9.766, 7.101], [3.872, 3.541, 3.553], [1.298, 6.543, 5.642], [9.454, 8.023, 0.302], [5.536, 10.41, 4.524], [7.654, 8.784, 3.989], [10.639, 1.549, 8.67], [1.423, 3.068, 9.378], [7.873, 4.327, 5.819], [3.056, 8.37, 4.706], [1.506, 7.652, 10.359], [1.314, 7.783, 7.813], [4.79, 0.427, 6.774], [9.807, 7.243, 5.079], [6.562, 6.269, 6.822], [6.551, 10.502, 2.162], [4.051, 3.06, 8.956], [3.763, 6.103, 3.53], [10.471, 4.782, 5.882], [4.019, 7.992, 8.976], [3.679, 6.666, 6.827], [7.641, 8.634, 6.811], [8.3, 6.299, 3.157], [0.109, 5.61, 3.581], [10.633, 4.869, 1.214], [0.714, 10.254, 9.342], [8.981, 6.503, 7.897], [0.559, 7.136, 1.528], [8.085, 1.596, 8.703], [8.102, 4.138, 1.279], [2.52, 1.189, 7.893], [9.431, 3.897, 8.303], [5.25, 9.299, 11.08], [5.252, 4.335, 5.593], [0.402, 9.482, 1.024], [5.052, 5.527, 9.023], [6.175, 3.608, 10.529], [2.536, 5.736, 8.957], [0.676, 1.189, 11.128], [6.959, 0.502, 10.958], [8.921, 5.384, 10.326], [7.028, 7.553, 9.122], [2.991, 8.082, 2.021], [5.273, 8.259, 3.15], [9.258, 3.529, 3.872], [10.112, 3.069, 10.715], [7.3, 0.108, 6.129], [4.688, 4.663, 1.341], [4.501, 0.464, 0.681], [5.733, 1.889, 4.782], [9.893, 8.494, 2.866], [7.124, 10.386, 8.622], [6.409, 3.761, 7.899], [9.497, 10.455, 7.319], [9.454, 2.322, 6.358], [2.591, 9.947, 0.022], [6.226, 2.01, 1.763], [4.069, 10.765, 9.224], [9.294, 10.84, 10.062], [6.448, 4.044, 3.26], [11.151, 5.777, 9.109], [2.374, 3.581, 6.873], [2.073, 4.906, 1.924]], "Si": [[7.925, 10.201, 7.146], [0.618, 5.573, 2.085], [9.315, 2.334, 7.968], [9.422, 4.307, 0.335], [6.501, 4.663, 6.569], [7.559, 7.239, 7.612], [6.276, 9.482, 3.415], [4.15, 10.414, 10.868], [3.739, 7.757, 3.396], [11.011, 6.112, 5.096], [7.861, 0.283, 9.689], [5.817, 0.453, 5.528], [5.342, 3.376, 4.252], [3.538, 11.126, 7.668], [8.834, 7.671, 3.802], [9.647, 5.379, 8.824], [10.504, 8.298, 1.421], [3.625, 4.823, 2.517], [6.077, 0.551, 1.171], [1.271, 6.727, 9.051], [0.214, 2.271, 10.06], [5.396, 3.937, 9.191], [9.326, 3.695, 5.455], [3.9, 6.481, 8.452], [2.611, 2.805, 8.228]], "Zn": [[2.294, 9.128, 8.944], [2.743, 5.149, 6.02], [5.681, 8.922, 9.302], [8.119, 7.319, 10.565]]}}, "structure_relaxed_by_dft": {"cubic_cell_side_angstrom": 11.102, "positions_angstrom": {"Al": [[6.092, 3.622, 1.134], [8.072, 4.531, 3.047], [0.957, 10.652, 10.994], [2.397, 7.939, 6.263], [1.875, 8.252, 0.783], [10.391, 10.776, 8.668]], "O": [[2.79, 9.732, 7.03], [3.833, 3.462, 3.514], [1.299, 6.529, 5.601], [9.288, 8.023, 0.386], [5.467, 10.298, 4.552], [7.593, 8.714, 3.986], [10.596, 1.534, 8.596], [1.398, 3.126, 9.237], [7.824, 4.259, 5.717], [2.993, 8.346, 4.658], [1.497, 7.601, 10.314], [1.285, 7.732, 7.775], [4.775, 0.431, 6.78], [9.714, 7.166, 5.109], [6.548, 6.217, 6.741], [6.463, 10.428, 2.187], [4.022, 3.045, 8.86], [3.677, 5.99, 3.644], [10.426, 4.715, 5.858], [4.014, 7.968, 8.932], [3.685, 6.684, 6.767], [7.582, 8.584, 6.753], [8.277, 6.257, 3.114], [0.085, 5.582, 3.571], [10.545, 4.812, 1.21], [0.753, 10.21, 9.317], [8.959, 6.474, 7.828], [0.505, 7.092, 1.508], [8.039, 1.584, 8.667], [8.024, 4.099, 1.264], [2.457, 1.258, 7.729], [9.355, 3.87, 8.225], [5.228, 9.298, 11.004], [5.199, 4.294, 5.548], [0.377, 9.439, 1.038], [5.06, 5.502, 8.939], [6.122, 3.569, 10.475], [2.555, 5.708, 8.92], [0.753, 1.238, 11.041], [6.944, 0.503, 10.933], [8.845, 5.346, 10.257], [6.997, 7.494, 9.063], [2.973, 7.865, 1.991], [5.23, 8.143, 3.153], [9.237, 3.475, 3.804], [10.041, 3.037, 10.618], [7.277, 0.117, 6.096], [4.665, 4.681, 1.354], [4.461, 0.515, 0.68], [5.704, 1.85, 4.749], [9.872, 8.463, 2.931], [7.097, 10.316, 8.588], [6.399, 3.712, 7.837], [9.472, 10.369, 7.282], [9.403, 2.262, 6.296], [2.576, 9.887, 0.119], [6.186, 2.008, 1.798], [3.926, 10.761, 9.186], [9.278, 10.776, 10.017], [6.403, 4.036, 3.238], [11.094, 5.711, 9.09], [2.43, 3.717, 6.756], [2.039, 4.866, 1.918]], "Si": [[7.898, 10.135, 7.106], [0.582, 5.539, 2.076], [9.26, 2.306, 7.904], [9.344, 4.256, 0.32], [6.479, 4.614, 6.506], [7.527, 7.189, 7.554], [6.209, 9.39, 3.427], [4.099, 10.388, 10.81], [3.69, 7.665, 3.402], [10.952, 6.067, 5.099], [7.835, 0.277, 9.66], [5.782, 0.431, 5.523], [5.311, 3.323, 4.209], [3.458, 11.1, 7.602], [8.786, 7.617, 3.815], [9.593, 5.34, 8.76], [10.399, 8.276, 1.451], [3.576, 4.767, 2.512], [6.03, 0.554, 1.19], [1.271, 6.672, 9.009], [0.245, 2.288, 9.959], [5.371, 3.904, 9.12], [9.296, 3.632, 5.391], [3.9, 6.457, 8.381], [2.588, 2.873, 8.083]], "Zn": [[2.292, 9.073, 8.896], [2.967, 5.168, 5.715], [5.678, 8.888, 9.236], [8.023, 7.217, 10.554]]}}, "run_times": ["melt and quench on the learned potential PET-MAD-S 1.6 (with VASP's single points, to correct its pressure), 6 runs (98 to 103 atoms): 4,327 to 11,659 s each on 4 vCPUs (AMD EPYC, Intel Xeon).", "r²SCAN+rVV10 relaxation in VASP, 6 runs (98 to 103 atoms): 631 to 1,536 s each on 16 vCPUs (AMD EPYC, Intel Xeon).", "r²SCAN response to a field in VASP, 4 runs (98 to 103 atoms): 759 to 2,023 s each on 16 vCPUs (AMD EPYC, Intel Xeon).", "r²SCAN+rVV10 force constants in VASP, 4 runs (98 to 103 atoms): 1,017 to 1,983 s each on 16 vCPUs (AMD EPYC).", "r²SCAN+rVV10 elastic constants in VASP, 6 runs (98 to 103 atoms): 1,536 to 3,254 s each on 16 vCPUs (AMD EPYC, Intel Xeon).", "HSE06 levels in VASP, 4 runs (98 to 103 atoms): 147 to 299 s each on 16 vCPUs (AMD EPYC, Intel Xeon).", "r²SCAN optical spectrum in VASP, 4 runs (98 to 103 atoms): 464 to 904 s each on 16 vCPUs (AMD EPYC, Intel Xeon).", "r²SCAN response to a field in VASP (again, by damped steps, as the Born charges had missed their sum rule) (98 atoms): 2,272 s on 16 vCPUs (AMD EPYC)."]}